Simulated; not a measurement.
{"formula": "MgH2P2O6·4H2O", "space_group": "P-1", "property": "large polarons", "method": {"name": "r²SCAN+rVV10, by Fröhlich's model and Feynman's solution of it, from the band masses, the Born charges and the vibrations at Γ, with the response to a field in r²SCAN", "program": "dft", "known_error": "In our tests on six simple semiconductors and halides, the electrons' coupling lay within 20% of the value that follows from measurements in five (listed by Devreese, arXiv:cond-mat/0004497) and was half of it in CuCl (whose measured phonon we took from memory), and holes, edges of d or f bands and compounds of Pb, Bi or Po weren't tested."}, "notes": ["Masses are in electron masses, at the polar phonons' energy from each band edge, and α is the Fröhlich coupling. The model leaves out short-range forces, which can trap a carrier whatever its α.", "Here k is in the reciprocal vectors of the cell that is given.", "The remaining notes are on the crystal's structure and ground state.", "The gap in r²SCAN+rVV10 is typically 20 to 30% too narrow, by our tests."], "caution": "Some of these results are doubtful; see the notes after them.", "values": {"electron_frohlich_coupling": 2.92, "electron_polaron_binding_meV": 255, "electron_polaron_mass_m_e": 1.8, "hole_frohlich_coupling": 6.2, "hole_polaron_binding_meV": null, "hole_polaron_mass_m_e": null, "mean_longitudinal_polar_phonon_meV": 84}, "structure": {"cell": {"a": 5.077, "b": 6.478, "c": 7.066, "alpha": 112.04, "beta": 98.59, "gamma": 98.15}, "sites": [["Mg", "1a", 0, 0, 0], ["H", "2i", 0.2303, 0.3314, 0.8964], ["H", "2i", 0.2431, 0.4455, 0.1408], ["H", "2i", 0.3136, 0.8692, 0.261], ["H", "2i", 0.372, 0.2892, 0.5696], ["H", "2i", 0.5178, 0.0316, 0.2027], ["P", "2i", 0.0612, 0.6728, 0.5095], ["O", "2i", 0.1381, 0.8358, 0.7358], ["O", "2i", 0.1983, 0.2881, 0.6182], ["O", "2i", 0.2272, 0.3018, 0.021], ["O", "2i", 0.2799, 0.6751, 0.3857], ["O", "2i", 0.3249, 0.9709, 0.1886]], "relaxed_in": "r²SCAN+rVV10", "starting_structure": "a measured one from the Crystallography Open Database"}, "ground_state": {"method": "r²SCAN+rVV10", "program": "dft", "energy_above_hull_meV_per_atom": 37, "magnetic_order": "none"}, "notes_on_the_results": {"notes": ["ε∞ is 2.38 and ε₀ is 4.89, and 1/ε∞ − 1/ε₀, as a mean over directions, is 0.215. The longitudinal polar modes that screen most lie between 29 and 158 meV. One mean stands for them only roughly.", "Electrons, at Γ: the conductivity mass is 0.95, and α uses ⟨√m⟩² = 0.99. Summed over the polar modes, α is 2.92, and with a mean phonon of 84 meV the length √(ħ/2mω) is 6.8 Å. The polaron is bound by 255 meV, and its mass is 1.8.", "Holes, at the zone-boundary point k = (0.5, −0.5, 0): the conductivity mass is 3.2, and α uses ⟨√m⟩² = 4.3. Summed over the polar modes, α is 6.20, and with a mean phonon of 84 meV the length √(ħ/2mω) is 3.2 Å. The polaron is bound by 589 meV, and its mass is 120. With the band's anisotropy, the coupling is taken to add to the polaron's mass as α = 8.20 would in a round band. By direction and band, the masses run from about 1.6 to 28 or more, so one mass stands for them only roughly. The polaron's binding and mass count as no value, since so strongly coupled a carrier may well trap itself and hop, which a large polaron's model doesn't describe."]}, "run_times": {"this_property": ["r²SCAN+rVV10 finite-difference Γ-point phonons with their ground state (23 atoms, 45 k-points): 4.7 min on 16 vCPUs (Intel Xeon).", "r²SCAN DFPT permittivity and Born charges with their ground state (23 atoms, 45 k-points, further k-points of its own for the field's response): 13 s on 16 vCPUs (AMD EPYC).", "r²SCAN+rVV10 single point with band energies, 2 runs (23 atoms, 45 k-points, bands at 189 k-points): 15 to 17 s each on 16 vCPUs (Intel Xeon).", "Together these used 88 vCPU-minutes."]}}